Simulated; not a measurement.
{"formula": "Ag2ZnF6", "space_group": "P2_1/c", "property": "Bader charges", "method": {"name": "r²SCAN, with Bader's analysis of the density", "program": "our DFT code", "known_error": "In our tests on over 100 crystals, our DFT code's and VASP's mean charges of an element differed by 0.01 e in the median, and by about 0.3 e at most, in perchlorates, where our DFT code's match a calculation with all the electrons."}, "notes": ["A Bader charge is not an oxidation state: in a salt it's usually smaller, and in an alloy it also counts how the atoms share the space.", "Our own script averages the atoms' charges, and gives any maximum of the density on a bond between two like atoms of a non-metal or metalloid to those atoms.", "The remaining notes are on the crystal's structure and ground state.", "r²SCAN can choose the wrong magnetic order, or give one to a crystal that really has none."], "caution": "The crystal's structure or ground state is in some doubt; see the notes after the results.", "values": {"mean_charges_e": {"Ag": 1.28, "Zn": 1.51, "F": -0.68}, "mean_basin_volumes_Å3": {"Ag": 15.9, "Zn": 8.7, "F": 14.6}}, "structure": {"cell": {"a": 5.507, "b": 5.167, "c": 10.424, "beta": 118.04}, "sites": [["Ag", "4e", 0.3049, 0.0658, 0.8128], ["Zn", "2a", 0, 0, 0], ["F", "4e", 0.0221, 0.2398, 0.363], ["F", "4e", 0.262, 0.695, 0.4555], ["F", "4e", 0.3526, 0.1478, 0.1827]], "relaxed_in": "r²SCAN", "starting_structure": "a calculated one from the Alexandria database"}, "ground_state": {"method": "r²SCAN", "program": "our DFT code", "energy_above_hull_meV_per_atom": 70, "magnetic_order": "antiferromagnetic"}, "notes_on_the_results": {"notes": ["The basins leave out 2% of the cell, where the density is under 0.001 electrons per bohr³.", "The remaining notes are on the crystal's structure and ground state.", "Without a U, the gap in r²SCAN of a compound with moments on an open d shell can be several times too narrow."]}, "run_times": {"this_property": ["Our DFT code, r²SCAN single point with Bader charges (36 atoms, 80 k-points, spin-polarised): 89 s on 16 vCPUs (AMD EPYC)."]}}